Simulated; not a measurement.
{"formula": "Bi2FeO6", "space_group": "P4_2/mnm", "property": "orbital make-up of the electronic states", "method": {"name": "r²SCAN+U (U = 2.5 eV on Fe), with Löwdin's projections of the states", "program": "our DFT code", "known_error": "In our tests on eleven compounds of Cr to Ni, VASP's U, which acts on other orbitals than our DFT code's, gave the d states 1 to 9 points more of the valence edge, in one made the lowest empty state another band's, and moved the d states' centre up by up to 0.4 eV and the anion's p down by up to 0.6 in the five where those were compared, while another choice of orbitals often changes a share by 10 to 60% of itself."}, "notes": ["Our DFT code projects the states on free atoms' orbitals, made orthogonal by Löwdin's method, and our own script averages over energy, so counts and shares are approximate.", "A shell's centre is the mean energy of the middle 80% of its filled states, over all its element's atoms, and its marks are the means around their 10% and 90% points. Its count includes its share of the bonds, so a formally empty shell has one too.", "What a shell has below the lowest energy that is counted, as in the 2s bands of N, O and F, is left out, so its count can be short.", "Energies are from the Fermi level, and states are counted down to −12 eV, or −17 for Bi 6s. A shell may have gaps between its marks, so its centre is a mean and needn't be a level. Weight in a distant band can pull a mark far out, and the centre too.", "The U lowers the filled states of the shell that it acts on and raises the empty ones, so these figures depend on its size.", "Densities of states are of both spins, and are converged to about 5%, except beside narrow peaks and in dips. Those at the Fermi level are averaged over about 0.1 eV, so beside a steep edge they take in its tail.", "The rest of the states lies in shells that aren't named, such as most elements' outer s, or in no orbital, as between the atoms. Most metals' empty p shells aren't projected on, so their neighbours' counts and shares take in part of that weight.", "These states are calculated without spin–orbit coupling, which would split Bi 6p.", "The remaining notes are on the crystal's structure and ground state.", "r²SCAN+U can choose the wrong magnetic order, or give one to a crystal that really has none."], "caution": "The crystal's structure or ground state is in some doubt; see the notes after the results.", "structure": {"cell": {"a": 4.876, "c": 9.916}, "sites": [["Bi", "4e", 0, 0, 0.3335], ["Fe", "2a", 0, 0, 0], ["O", "4f", 0.2962, 0.2962, 0], ["O", "8j", 0.3122, 0.3122, 0.3415]], "relaxed_in": "r²SCAN+U (U = 2.5 eV on Fe)", "starting_structure": "a guess, made by putting other elements into another crystal's structure, and relaxing or resizing it with learned potentials"}, "values": {"filled_shells": {"Bi 6s": {"electrons_per_atom": 1.2, "centre_eV": -9.94, "lower_mark_eV": -11.3, "upper_mark_eV": -2.9}, "Bi 6p": {"electrons_per_atom": 1.1, "centre_eV": -5.4, "lower_mark_eV": -7.1, "upper_mark_eV": -3.5}, "Fe 3d": {"electrons_per_atom": 5.6, "centre_eV": -6.76, "lower_mark_eV": -7.9, "upper_mark_eV": -2.8}, "O 2p": {"electrons_per_atom": 5.0, "centre_eV": -3.77, "lower_mark_eV": -7.0, "upper_mark_eV": -2.0}}, "states_at_the_fermi_level_per_eV_per_atom": 0.2, "mean_states_per_eV_per_atom_in_ranges_from_the_fermi_level": {"−1.5 to 0 eV": 0.083, "−0.3 to 0 eV": 0.15, "0 to 0.3 eV": 0.27, "0 to 1.5 eV": 0.25}, "shares_at_the_fermi_level_percent": {"O 2p": 50, "Bi 6s": 24, "Fe 3d": 18, "Bi 6p": 2, "the rest": 6}, "states_at_the_fermi_level_per_eV_per_atom_of_its_element": {"Bi 6s": 0.22, "Bi 6p": 0.015, "Fe 3d": 0.33, "O 2p": 0.15}}, "ground_state": {"method": "r²SCAN+U", "program": "our DFT code", "energy_above_hull_meV_per_atom": 65, "magnetic_order": "ferromagnetic"}, "notes_on_the_results": {"notes": ["Within 1.5 eV of the Fermi level the density of states, per eV and atom and averaged over about 0.1 eV, is highest (0.38) at the upper end of that range. Within 1.5 eV of the Fermi level it is lowest (0.014) at −1.25 eV.", "The remaining notes are on the crystal's structure and ground state.", "The electrons with a U may settle in several states, and this is the lowest that a search found in this cell.", "The crystal comes out as a metal with its U, which suits insulators: a U favours moments, and an order of charges or orbitals that would open a gap can be missed."]}, "run_times": {"this_property": ["Our DFT code, r²SCAN+U single point with density of states (18 atoms, 196 k-points, 1,372-point k-mesh for the density of states, spin-polarised): 47 s on 16 vCPUs (AMD EPYC)."]}}